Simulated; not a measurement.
{"material": "amorphous SiO₂/largely crystalline HfO₂ with an oxide layer of U, at 10.9×10¹⁴ cations/cm²", "family": "thinner and thicker dipole layers between amorphous silica and largely crystalline hafnia", "design": {"dopant": "U", "codopant": null, "share": 50, "cations": 12}, "added_cations_1e14_per_cm2": {"U": 10.88}, "method": "Learned potentials made this structure. NEP89 quenched the two films, and PET-MAD relaxed them, and then, with every mass set to 25 u, melted the middle of the stack at 5000 K, held it at 3200 K for 4.5 ps, cooled it to 1400 K in 9 ps and then to 100 K, and relaxed it. r²SCAN at 500 eV (PAW, Γ point, dipole correction) then relaxed it for up to 12 steps, towards 0.12 eV/Å. Atoms tagged 0 stayed where the potentials put them, and those tagged 2 moved as one body. The undoped stacks' and crystalline oxides' values were calculated beforehand in the DFT code, with the same PAW files. A threshold shift is the vacuum step of a blank, which is the same stack with a layer of HfO₂, less this stack's. The blank's layer has as many cations as this one. What HSE06 adds to the blank is taken from a blank with eight. No cell was tested for whether bonds still join the silica to the hafnia.", "check_against_measurements": "At this dose the method failed its check. With La, Al and Y, mean shifts from the blank were 0.37 V off, where predicting no shift gives 0.29, though the three came out in the measured order. From the stack with no layer, which wasn't the check's zero, they were 0.20 V off. The measured values were interpolated or scaled from other doses, and the other elements and quantities are unchecked at this one. No measured shift was compared for U.", "limits": "There is no silicon channel, gate metal or fixed charge, and the layer was put at the interface by hand. The potentials have no explicit long-range electrostatics. PET-MAD's energies favour large dipoles more than r²SCAN's do, so it probably exaggerates differences between layers. The slab's free faces can set its gap. The melt's height is fixed by an assumed volume for each oxide, which the added thickness mostly repeats.", "note": "This is one small glass. Its step scatters from glass to glass by 0.6 to 1.2 V, depending on the layer, so only the mean of many is a prediction. A state's shares are as the DFT code divides it among the atoms, and another division would give other shares.", "zero_of_the_shifts": "The blank only adds HfO₂ to HfO₂, which should shift nothing, yet its vacuum step lies 0.41 ± 0.05 V from that of the stack with no layer, for an unknown cause. So the zero of these shifts is unsure by about that much, and those from the blank were mostly more negative than the measured ones. This layer's mean shift is negative from the blank and positive from the stack with no layer, so the calculation doesn't show which way it moves a threshold.", "threshold_shift_of_all_cells_V": {"mean": -0.301, "standard_error": 0.068, "cells": 117, "mean_from_the_stack_with_no_layer": 0.096}, "r2SCAN": {"vacuum_step_hafnia_less_silica_eV": -1.035, "slab_gap_eV": 1.041, "highest_filled_state_shares": {"Si": 0.0, "O": 0.96, "Hf": 0.04, "U": 0.0}, "lowest_empty_state_shares": {"Si": 0.0, "O": 0.09, "Hf": 0.0, "U": 0.91}, "threshold_shift_V": -1.08, "largest_force_left_eV_per_angstrom": 1.59, "dopants": {"U": {"effective_coordination_number": 4.29, "oxygen_bond_angstrom": 1.997, "share_of_its_oxygens_on_Si": 0.31, "share_of_its_oxygens_on_Hf": 0.31}}, "Si_O_Si_bridges": 39, "oxygens_on_one_Si": 19, "O_O_bonds": 0}, "structure_from_the_learned_potentials": {"cell_angstrom": [10.5, 10.5, 33.0], "elements": "Si O Si O Si O Si Si O O O Si O Si O O O Si O O O O Si O Si O O O O Si O O O O O O Si Si Si Si Si O O O O O Si O O O O O O O O O Si O O O Si Si O O O Si O Si O O Si Si O O Hf Hf O O Hf O Hf O O O O Hf Hf O Hf O Hf O O Hf O O O O O Hf O Hf O O O O Hf O O O O Hf O O Hf O O Hf Hf O O Hf O Hf Hf O Hf O O O Hf O O O Hf O O O O O O Hf Hf O O O U O O O O O O O O U U U U O O O O O O O U U O O O O U O O O O O O O U U U O O O O O O O O U", "tags": "010100001111110111111101100110010010111010000111100000100001010011010010121221122121122112221112211121211111221211112211122212121221221222121222111111111111111111111111111111111111111111111111", "positions_angstrom": [[3.743, 9.258, 7.488], [3.46, 0.486, 15.499], [0.996, 9.025, 6.646], [3.642, 1.51, 11.044], [5.669, 6.847, 7.654], [3.729, 0.395, 7.701], [1.188, 6.043, 6.327], [9.689, 3.949, 6.095], [8.68, 10.122, 10.197], [5.914, 3.287, 16.727], [2.172, 1.399, 19.196], [8.705, 1.098, 9.536], [1.308, 7.599, 10.389], [1.392, 3.881, 10.996], [6.398, 7.084, 9.079], [6.857, 3.508, 12.543], [0.612, 4.108, 12.579], [8.226, 6.356, 14.436], [0.058, 4.466, 10.161], [0.707, 9.544, 20.374], [3.266, 7.571, 12.196], [1.145, 2.194, 11.341], [3.985, 4.706, 6.448], [9.886, 9.124, 12.249], [2.405, 1.236, 14.533], [5.349, 4.508, 5.522], [6.988, 3.467, 7.356], [8.819, 2.207, 10.708], [2.135, 0.432, 13.091], [10.188, 5.199, 8.761], [9.614, 4.097, 7.723], [9.394, 7.41, 14.806], [8.946, 6.193, 9.045], [3.477, 3.138, 6.686], [2.274, 5.284, 11.34], [4.702, 2.614, 8.768], [2.168, 0.952, 11.487], [8.177, 6.256, 19.824], [3.923, 2.87, 10.152], [4.295, 1.884, 7.384], [5.987, 4.635, 11.77], [2.595, 9.152, 6.338], [4.532, 5.652, 7.698], [8.241, 4.316, 5.39], [0.747, 9.041, 8.257], [2.485, 3.489, 9.782], [1.964, 6.807, 11.638], [8.079, 7.676, 10.979], [7.546, 3.027, 19.001], [8.18, 1.117, 6.352], [0.695, 7.567, 5.98], [9.844, 1.242, 8.361], [0.072, 10.287, 6.158], [0.232, 5.026, 5.509], [1.766, 10.183, 10.544], [2.716, 5.594, 5.923], [6.854, 4.629, 6.204], [5.634, 1.477, 6.571], [7.288, 1.22, 8.762], [4.814, 3.92, 10.968], [9.772, 1.103, 6.71], [6.717, 8.99, 13.886], [5.046, 8.304, 7.151], [3.22, 8.6, 8.881], [7.166, 5.197, 10.731], [7.648, 6.54, 9.942], [6.85, 6.189, 6.714], [1.75, 8.903, 9.539], [0.929, 5.877, 7.938], [10.278, 2.436, 5.911], [8.488, 9.152, 11.459], [7.044, 1.832, 7.266], [9.616, 4.837, 23.957], [3.137, 3.06, 25.597], [6.646, 0.917, 20.782], [1.889, 6.552, 27.184], [5.992, 4.806, 27.608], [2.928, 5.074, 21.36], [3.628, 10.135, 23.508], [0.742, 4.802, 27.61], [1.889, 3.054, 27.184], [2.746, 2.279, 21.55], [8.387, 3.053, 25.598], [9.816, 6.806, 22.223], [3.454, 9.485, 18.744], [9.8, 8.302, 26.08], [7.139, 3.054, 27.184], [4.202, 8.315, 24.012], [5.613, 3.207, 23.331], [0.744, 8.302, 27.604], [4.551, 8.306, 26.079], [5.666, 10.056, 25.794], [4.327, 4.49, 18.931], [9.867, 0.931, 16.633], [6.33, 10.174, 22.414], [0.744, 1.304, 27.607], [8.386, 6.557, 25.597], [7.116, 5.819, 18.588], [5.231, 7.482, 19.562], [6.085, 8.222, 21.551], [3.185, 4.807, 27.556], [8.198, 6.3, 23.349], [0.415, 6.55, 25.794], [0.487, 6.987, 17.133], [10.18, 10.054, 14.86], [4.593, 1.381, 23.91], [8.155, 9.944, 23.506], [9.728, 8.602, 24.018], [0.417, 3.054, 25.793], [3.135, 10.053, 25.596], [8.129, 1.922, 16.282], [9.802, 4.802, 26.081], [1.642, 4.943, 23.441], [6.993, 9.56, 20.051], [0.423, 8.769, 22.332], [9.391, 1.176, 23.955], [8.436, 1.308, 27.555], [1.888, 10.052, 27.181], [9.099, 9.574, 19.645], [7.392, 6.615, 21.234], [2.956, 6.889, 17.909], [9.802, 1.305, 26.08], [5.993, 1.304, 27.609], [7.137, 6.555, 27.183], [9.453, 2.919, 19.7], [3.186, 8.304, 27.554], [3.477, 6.403, 23.329], [3.185, 1.306, 27.549], [7.23, 4.487, 23.353], [8.433, 4.805, 27.552], [4.551, 4.805, 26.08], [10.439, 4.978, 15.085], [8.436, 8.305, 27.556], [8.385, 10.056, 25.598], [8.877, 3.016, 23.307], [5.665, 3.055, 25.795], [3.136, 6.555, 25.597], [5.994, 8.307, 27.606], [5.786, 0.483, 17.542], [0.413, 10.053, 25.794], [3.964, 9.513, 21.481], [4.553, 1.304, 26.078], [7.139, 10.054, 27.185], [5.665, 6.556, 25.792], [7.158, 8.05, 23.396], [1.379, 4.102, 19.316], [2.767, 0.111, 20.338], [4.727, 1.274, 20.127], [7.231, 2.036, 22.534], [5.83, 1.751, 14.247], [5.054, 5.888, 16.279], [4.838, 6.833, 22.052], [1.045, 1.718, 15.324], [1.855, 7.359, 22.542], [8.935, 7.598, 19.365], [5.931, 1.102, 15.882], [7.644, 3.948, 17.162], [5.035, 6.549, 17.995], [8.916, 3.616, 12.288], [10.324, 2.019, 18.177], [5.265, 3.496, 21.465], [0.892, 6.973, 12.905], [8.607, 5.535, 13.089], [1.961, 4.366, 16.602], [8.625, 1.13, 20.248], [9.278, 2.602, 13.774], [1.379, 3.994, 14.673], [0.383, 8.58, 13.976], [1.796, 10.213, 22.827], [5.07, 8.828, 13.679], [1.223, 9.898, 17.023], [9.183, 5.014, 20.096], [2.87, 9.089, 16.842], [10.056, 3.21, 21.698], [3.108, 5.591, 14.278], [7.021, 9.881, 15.152], [6.974, 7.393, 14.166], [0.901, 6.466, 20.169], [2.887, 2.781, 14.09], [4.614, 8.404, 16.48], [0.848, 5.408, 21.81], [3.58, 3.377, 20.272], [1.026, 5.589, 18.123], [9.071, 9.548, 21.809], [5.407, 5.795, 12.724], [7.338, 9.584, 12.52], [7.728, 5.315, 15.559], [2.408, 8.238, 14.904], [9.116, 10.059, 17.76], [9.461, 4.415, 17.627], [4.507, 4.753, 23.984], [4.238, 7.043, 13.993]]}, "structure_after_r2SCAN": {"cell_angstrom": [10.5, 10.5, 33.0], "elements": "Si O Si O Si O Si Si O O O Si O Si O O O Si O O O O Si O Si O O O O Si O O O O O O Si Si Si Si Si O O O O O Si O O O O O O O O O Si O O O Si Si O O O Si O Si O O Si Si O O Hf Hf O O Hf O Hf O O O O Hf Hf O Hf O Hf O O Hf O O O O O Hf O Hf O O O O Hf O O O O Hf O O Hf O O Hf Hf O O Hf O Hf Hf O Hf O O O Hf O O O Hf O O O O O O Hf Hf O O O U O O O O O O O O U U U U O O O O O O O U U O O O O U O O O O O O O U U U O O O O O O O O U", "tags": "010100001111110111111101100110010010111010000111100000100001010011010010121221122121122112221112211121211111221211112211122212121221221222121222111111111111111111111111111111111111111111111111", "positions_angstrom": [[3.743, 9.258, 7.488], [3.54, 0.726, 15.392], [0.996, 9.025, 6.646], [3.652, 1.535, 10.984], [5.669, 6.847, 7.654], [3.729, 0.395, 7.701], [1.188, 6.043, 6.327], [9.689, 3.949, 6.095], [8.855, 10.217, 10.226], [5.926, 3.463, 16.618], [2.603, 2.042, 18.854], [8.713, 1.16, 9.528], [1.342, 7.585, 10.434], [1.417, 3.891, 10.981], [6.398, 7.084, 9.079], [6.911, 3.645, 12.629], [0.611, 3.998, 12.6], [8.23, 6.436, 14.232], [0.088, 4.514, 10.182], [0.984, 10.108, 20.1], [3.342, 7.612, 12.16], [1.148, 2.208, 11.196], [3.985, 4.706, 6.448], [10.026, 9.056, 12.262], [2.538, 1.482, 14.371], [5.349, 4.508, 5.522], [6.988, 3.467, 7.356], [8.752, 2.362, 10.602], [2.2, 0.582, 13.024], [10.188, 5.199, 8.761], [9.614, 4.097, 7.723], [9.406, 7.425, 14.743], [8.946, 6.193, 9.045], [3.477, 3.138, 6.686], [2.273, 5.269, 11.492], [4.702, 2.614, 8.768], [2.178, 0.984, 11.406], [8.364, 6.819, 19.65], [3.96, 2.911, 10.149], [4.295, 1.884, 7.384], [6.023, 4.697, 11.768], [2.595, 9.152, 6.338], [4.532, 5.652, 7.698], [8.241, 4.316, 5.39], [0.747, 9.041, 8.257], [2.552, 3.606, 9.794], [2.011, 6.822, 11.698], [8.12, 7.764, 10.931], [7.655, 3.396, 18.983], [8.18, 1.117, 6.352], [0.695, 7.567, 5.98], [9.844, 1.242, 8.361], [0.072, 10.287, 6.158], [0.232, 5.026, 5.509], [1.772, 10.18, 10.527], [2.716, 5.594, 5.923], [6.854, 4.629, 6.204], [5.634, 1.477, 6.571], [7.288, 1.22, 8.762], [4.88, 3.908, 10.999], [9.772, 1.103, 6.71], [6.84, 9.177, 13.787], [5.046, 8.304, 7.151], [3.22, 8.6, 8.881], [7.183, 5.246, 10.722], [7.668, 6.592, 9.936], [6.85, 6.189, 6.714], [1.752, 8.885, 9.542], [0.929, 5.877, 7.938], [10.278, 2.436, 5.911], [8.642, 9.202, 11.436], [7.044, 1.832, 7.266], [10.039, 5.507, 23.596], [3.525, 3.761, 25.32], [7.042, 1.631, 20.48], [2.276, 7.253, 26.907], [6.379, 5.508, 27.331], [2.912, 5.257, 20.813], [4.018, 10.88, 23.194], [1.13, 5.504, 27.333], [2.277, 3.755, 26.907], [3.126, 2.396, 21.281], [8.774, 3.755, 25.321], [10.14, 7.402, 21.888], [3.573, 9.964, 18.566], [10.188, 9.003, 25.803], [7.526, 3.756, 26.907], [4.582, 9.048, 23.696], [5.931, 3.93, 23.096], [1.132, 9.004, 27.327], [4.939, 9.007, 25.802], [6.053, 10.757, 25.517], [4.672, 5.034, 18.662], [9.972, 1.354, 16.413], [6.704, 10.913, 22.228], [1.132, 2.006, 27.33], [8.773, 7.258, 25.32], [7.287, 6.32, 18.458], [5.496, 8.15, 19.325], [6.28, 8.91, 21.395], [3.572, 5.509, 27.279], [8.522, 6.994, 23.114], [0.802, 7.252, 25.517], [0.844, 7.49, 16.543], [10.26, 10.114, 14.816], [4.974, 2.117, 23.65], [8.487, 10.586, 23.253], [10.078, 9.19, 23.744], [0.804, 3.756, 25.517], [3.523, 10.755, 25.319], [8.206, 2.338, 16.133], [10.189, 5.504, 25.804], [2.116, 5.663, 23.132], [7.284, 10.177, 19.894], [0.737, 9.324, 22.065], [9.683, 1.85, 23.651], [8.823, 2.009, 27.278], [2.275, 10.754, 26.904], [9.304, 10.08, 19.432], [7.629, 7.291, 21.042], [3.102, 7.331, 17.744], [10.189, 2.006, 25.803], [6.381, 2.006, 27.332], [7.525, 7.256, 26.906], [9.748, 3.512, 19.425], [3.574, 9.006, 27.277], [3.761, 7.142, 23.149], [3.573, 2.007, 27.272], [7.574, 5.199, 23.185], [8.82, 5.507, 27.275], [4.939, 5.507, 25.804], [10.317, 4.693, 14.984], [8.824, 9.006, 27.279], [8.773, 10.757, 25.322], [9.188, 3.683, 23.046], [6.053, 3.756, 25.518], [3.524, 7.256, 25.32], [6.382, 9.008, 27.33], [6.071, 0.715, 17.447], [0.8, 10.755, 25.517], [4.412, 10.218, 21.226], [4.941, 2.006, 25.801], [7.527, 10.756, 26.908], [6.052, 7.258, 25.516], [7.451, 8.716, 23.174], [1.176, 4.595, 19.004], [2.948, 0.629, 20.077], [5.118, 1.983, 19.716], [7.551, 2.85, 22.152], [5.876, 1.747, 14.078], [5.334, 6.252, 16.212], [5.024, 7.438, 21.751], [1.152, 2.014, 15.1], [2.164, 7.874, 22.062], [9.178, 8.094, 19.089], [6.05, 1.28, 15.77], [7.583, 4.265, 17.082], [5.253, 7.044, 17.888], [8.936, 3.651, 12.265], [10.49, 2.434, 17.899], [5.404, 4.169, 21.254], [1.0, 6.942, 13.034], [8.718, 5.668, 12.891], [2.022, 4.813, 16.408], [9.027, 1.671, 20.042], [9.133, 2.173, 13.366], [1.566, 4.264, 14.553], [0.449, 8.582, 14.073], [2.165, 10.69, 22.516], [5.203, 9.048, 13.493], [1.366, 10.311, 16.9], [9.343, 5.574, 19.996], [2.918, 9.354, 16.679], [10.431, 3.832, 21.441], [3.298, 5.864, 14.327], [7.143, 9.993, 15.1], [7.03, 7.546, 13.978], [1.179, 7.042, 19.673], [3.077, 2.997, 13.931], [4.706, 8.758, 16.296], [1.064, 5.921, 21.56], [3.926, 3.721, 19.937], [1.078, 6.161, 17.884], [9.402, 10.113, 21.572], [5.435, 5.896, 12.67], [7.524, 9.756, 12.463], [7.695, 5.365, 15.287], [2.579, 8.522, 14.674], [9.232, 10.496, 17.534], [9.388, 4.785, 17.549], [4.854, 5.493, 23.705], [4.423, 7.271, 13.935]]}, "run_times": ["melt and quench of 2 cells with the learned potential PET-MAD, 64 runs (192 atoms): 3,184 to 7,906 s each on 4 vCPUs (AMD EPYC, Intel Xeon).", "r²SCAN relaxation, 128 runs (192 atoms): 1,016 to 10,690 s each on 16 vCPUs (AMD EPYC, Intel Xeon).", "HSE06 single point, 4 runs (192 atoms): 844 to 1,442 s each on 16 vCPUs (AMD EPYC)."]}